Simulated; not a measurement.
{"formula": "CuTi4S8", "space_group": "F-43m", "property": "optical response and colour of a metal", "method": {"name": "r²SCAN", "program": "dft", "known_error": "In our tests on 21 metals, its reflectance near 633 nm missed the measured one by 4 percentage points in the median, but by 19 to 28 in copper, TiN and AuAl₂, and in an earlier test by 38 in VN."}, "notes": ["The spectrum is that of independent particles, without local fields or spin–orbit coupling. The free electrons' damping isn't calculated, but taken as 0.1 eV. The transitions between bands are smeared by 0.1 eV, and their lifetimes, which would smooth peaks and dips, are left out.", "A reflectance is a flat surface's at normal incidence, and the colour is that of its mirror reflection in daylight. They and ε are means over polarisations. The film is free-standing and has that mean ε, and the sunlight is AM1.5G. The sphere is far smaller than the wavelength, and a value for a range is a mean over photon energy. The dip is the lowest clear local minimum from 390 to 750 nm, and its place is only rough.", "The lowest plasmon is taken as the first energy at which ε₁ rises through zero with an ε₂ under 2, or under 5 if that zero is sharp. The strongest peak of energy loss can lie far higher. Over 8 eV ε₁ often grazes zero, so the plasmon can be many eV wide, and another zero could have counted. Its energy hasn't been tested against measurement."], "structure": {"cell": {"a": 9.918}, "sites": [["Cu", "4a", 0, 0, 0], ["Ti", "16e", 0.3785, 0.3785, 0.3785], ["S", "16e", 0.1302, 0.1302, 0.1302], ["S", "16e", 0.6216, 0.6216, 0.6216]], "relaxed_in": "r²SCAN", "starting_structure": "a calculated one from the Alexandria database"}, "values": {"unscreened_plasma_energy_of_free_electrons_eV": 2.06, "lowest_plasmon_eV": 20.44, "interband_onset_eV": null, "reflectance_percent": {"450 nm": 29, "550 nm": 38, "633 nm": 32, "650 nm": 35}, "permittivity_at_633_nm": {"ε1": 4.7, "ε2": 8.2}, "dip_in_reflectance": {"wavelength_nm": 620, "reflectance_percent": 32}, "interband_ε2": {"0.5 eV": 4.7, "0.75 eV": 5.5, "1 eV": 8.2, "1.25 eV": 10, "1.5 eV": 12, "2 eV": 7.9, "3 eV": 6.1, "5 eV": 9.6}, "colour_CIELAB": {"L*": 66, "a*": -8, "b*": 9, "C*": 12}, "sunlight_absorbed_by_an_opaque_piece_percent": 64, "daylight_through_a_10_nm_film_percent": 42, "absorption_of_a_small_sphere_in_water_um2_per_um3": {"400 to 700 nm": 16, "700 to 1350 nm": 5.2}, "mean_interband_ε2_from_800_to_2500_nm": 8.5}, "ground_state": {"method": "r²SCAN", "program": "dft", "energy_above_hull_meV_per_atom": 0, "magnetic_order": "none"}, "notes_on_the_results": {"notes": ["The mean ε₁ first rises through zero at 0.53 eV, but with an ε₂ of 7.6 that is too damped to count as a plasmon. The lowest zero that is sharp, or has little loss, is the plasmon at 20.44 eV.", "Up to 8 eV, the mean ε₂ of the transitions between bands has local peaks of 14 at 1.7 eV, 11 at 2.3 eV and 10 at 5.1 eV. It is already over 1 at 0.3 eV, the lowest energy that is looked at, so no onset is given. A clear window, in which it stays under 1 just above the plasmon, is looked for only where the plasmon lies under 5 eV.", "Between 0.5 and 5 eV, a small sphere of it in water absorbs with its most prominent peak at 2.52 eV, where its cross-section for each volume is 21 μm² per μm³ and ε is 2.8 + 7.6i. By 5 eV that cross-section has risen further, to 41. The sphere's plasmon needs ε₁ near −3.5 and a small ε₂."]}, "run_times": {"this_property": ["r²SCAN single point with independent-particle optics (13 atoms, 6×6×6 k-mesh, 151 bands, k·p interpolation between the k-points): 55 s on 4 vCPUs (AMD EPYC)."]}}